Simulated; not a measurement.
{"material": "MgCu₂ on 6H-SiC(000-1)", "family": "contacts to silicon carbide", "design": {"semiconductor": "6H-SiC", "face": "(000-1)", "contact": "MgCu2"}, "name": "MgCu₂ on 6H-SiC(000-1)", "semiconductor": "6H-SiC", "semiconductor_face": "(000-1)", "contact": "MgCu2", "contact_structure": "relaxed from COD 1524810", "contact_space_group": "Fd-3m", "spin": "none, so any magnetic order is left out", "terminating_element": null, "segregated_element": null, "method": "Periodic cells of alternating semiconductor and contact, each with two interfaces and its own orientation of the contact, which takes the strain. The learned potential PET-MAD chose each cell's endings and arrangement. Our DFT code then relaxed all but the semiconductor's middle in r²SCAN (PAW, 480 eV). A barrier joins r²SCAN's Fermi level to the bulk's HSE06 band edges through the electrostatic potential in that middle, with spin–orbit coupling in the valence edge. It is the named face's, and the interface energy is the mean of that face's and the opposite one's. The interface energy is against the bulk semiconductor and the strained contact, whose strain energy is the learned potential's, at the chemical potentials given, which are in the middle of any range that is left free, and against the pure element for any added atoms. That with no reservoir has each cell at the potentials that favour it least, of those that the two crystals allow. A relaxation has settled once its forces are under 0.12 eV/Å and the next step promises under 0.03 eV, or once they are under 0.35 eV/Å and two steps have gained under 0.03 eV.", "check_against_measurements": {"summary": "This method failed its comparison with measurements on such contacts. Against 8 published barriers of cleanly laid or reacted contacts on bare 6H-SiC, it was 0.39 eV off (root mean square), and 0.18 eV too high on average. Seven more, on oxygen-covered 3C-SiC, were 0.71 eV too low. Over all 15, the difference between two contacts was 0.51 eV off, which is worse than the 0.41 eV of predicting none, and had the right sign in only 12 of 23 pairs that differ by 0.2 eV or more. Most compounds, and interface energies, are unchecked. The calculated gaps are 0.11 to 0.14 eV under the measured ones in Hara's thesis (Kyoto University). So these values are this method's, and aren't known to be a real contact's.", "properties": {}}, "notes": ["with one cell, the barrier is that of the arrangement found, and another search could give a different one", "on this polar face the barrier is rough, as the potential's slope in the semiconductor's middle is followed in a straight line to the face", "every interface is clean and at 0 K; the search lets the outer 3 to 4 Å of each crystal mix, which for a reactive metal can take up most or all of the contact, as that may be only 11 Å thick", "the search is short and can miss the lowest arrangement, and the barriers have no image lowering or band bending", "the k-mesh is shifted to leave out the zone's centre, so states at a band's very edge aren't sampled; a negative barrier means that the Fermi level lies in the band, and its size is rough", "VASP supplied the band edges' small steps from the k-mesh to the true extrema, and the spin–orbit shift", "the search could add or remove outer atoms, so the element that meets the contact needn't be the one that usually ends this face"], "electron_barrier_eV": 1.54, "hole_barrier_eV": 1.37, "hse06_band_gap_eV": 2.91, "interface_energy_J_per_m2": 1.55, "interface_energy_with_no_reservoir_J_per_m2": 1.68, "values_are": "means over the cells", "cells_without_a_result": 0, "barrier_standard_error_eV": 0.27, "barrier_standard_error_is": "from the 0.27 eV by which such a contact's cells usually scatter", "chemical_potentials_against_the_elements_eV": {"Si": -0.36, "C": -0.36, "Mg": -0.19, "Cu": -0.1}, "cells": [{"contact_face": "(111)", "contact_strains_percent": [-4.5, -4.5], "area_angstrom2": 57.4, "formula": "C63Cu38Mg22Si64", "electron_barrier_eV": 1.54, "hole_barrier_eV": 1.37, "interface_energy_J_per_m2": 1.55, "rough_electron_barrier_at_the_opposite_face_eV": 1.35, "k_mesh": [4, 4, 1], "largest_force_eV_per_angstrom": 0.046, "relaxation_settled": true, "thickest_mixed_layer_angstrom": 0.3, "contact_atoms": 60, "contact_atoms_over_3.6_angstrom_from_the_semiconductors": 42, "structure_from_the_learned_potential": {"lattice_angstrom": [[6.153, 5.329, 0.0], [-7.692, 2.664, 0.0], [-1.769, -0.275, 37.259]], "species": ["Cu", "Cu", "Cu", "Cu", "Cu", "Cu", "Cu", "Cu", "Cu", "Mg", "Mg", "Mg", "Si", "Cu", "Cu", "Cu", "Mg", "Mg", "Si", "Si", "Si", "Si", "Si", "Si", "Si", "C", "C", "C", "C", "C", "C", "C", "Si", "Si", "Si", "Si", "Si", "Si", "Si", "C", "C", "C", "C", "C", "C", "C", "Si", "Si", "Si", "Si", "Si", "Si", "Si", "C", "C", "C", "C", "C", "C", "C", "Si", "Si", "Si", "Si", "Si", "Si", "Si", "C", "C", "C", "C", "C", "C", "C", "Si", "Si", "Si", "Si", "Si", "Si", "Si", "C", "C", "C", "C", "C", "C", "C", "Si", "Si", "Si", "Si", "Si", "Si", "Si", "C", "C", "C", "C", "C", "C", "C", "Si", "Si", "Si", "Si", "Si", "Si", "Si", "C", "C", "C", "C", "C", "C", "C", "Si", "Si", "Si", "Si", "Si", "Si", "Si", "C", "C", "C", "C", "C", "C", "C", "Si", "Si", "Si", "Si", "Si", "Si", "Si", "C", "C", "C", "C", "C", "C", "C", "Mg", "Mg", "Mg", "Cu", "Cu", "Mg", "Mg", "Cu", "Cu", "Cu", "Cu", "Cu", "Cu", "Cu", "Cu", "Cu", "Mg", "Mg", "Mg", "Cu", "Cu", "Cu", "Mg", "Mg", "Mg", "Cu", "Cu", "Cu", "Cu", "Cu", "Cu", "Cu", "Cu", "Cu", "Mg", "Mg", "Mg", "Cu", "Cu", "Cu", "Mg", "Mg", "Mg"], "cartesian_positions_angstrom": [[-1.007, 4.426, -14.894], [1.304, 4.901, -14.888], [-0.265, 6.663, -14.894], [-5.637, 3.542, -14.804], [-3.31, 3.996, -14.807], [2.824, 3.12, -14.806], [-0.248, 0.428, -14.806], [3.585, 5.341, -14.803], [-1.769, 2.231, -14.804], [-4.052, 1.818, -13.294], [0.539, 2.61, -13.291], [-2.61, 6.233, -13.297], [-4.607, 4.44, -12.757], [-2.082, 3.68, -12.674], [-6.535, 2.631, -12.672], [2.49, 4.347, -12.666], [0.009, 5.331, -12.593], [-1.53, 0.893, -12.44], [-0.024, 7.142, -10.424], [-1.556, 4.403, -10.423], [1.58, 4.445, -10.422], [0.051, 1.775, -10.414], [4.585, 4.402, -10.414], [-3.098, 1.823, -10.414], [-4.615, 4.442, -10.356], [-1.538, 0.89, -9.813], [-1.549, 6.201, -9.789], [1.526, 6.237, -9.788], [0.021, 3.557, -9.787], [-3.087, 3.559, -9.722], [-6.145, 3.562, -9.722], [3.078, 3.543, -9.722], [1.536, 6.225, -7.887], [-1.542, 6.212, -7.887], [-1.537, 0.89, -7.893], [0.008, 3.554, -7.886], [-6.151, 3.554, -7.847], [-3.076, 3.554, -7.847], [3.077, 3.553, -7.847], [0.001, 5.33, -7.265], [-1.544, 7.99, -7.261], [-1.53, 2.662, -7.261], [3.078, 5.338, -7.261], [-3.073, 5.33, -7.239], [-4.615, 2.662, -7.238], [1.537, 2.668, -7.238], [-4.615, 2.663, -5.346], [-3.073, 5.331, -5.346], [-1.533, 2.664, -5.356], [0.0, 5.33, -5.359], [-0.002, -0.001, -5.356], [1.538, 2.668, -5.346], [3.078, 5.335, -5.356], [-6.156, 3.552, -4.721], [3.078, 3.556, -4.722], [-3.074, 3.551, -4.722], [-1.536, 6.218, -4.721], [-1.537, 0.889, -4.723], [-0.0, 3.556, -4.721], [1.538, 6.215, -4.722], [-6.153, 3.553, -2.831], [3.077, 3.553, -2.831], [-3.077, 3.553, -2.831], [-1.538, 6.217, -2.831], [-1.538, 0.888, -2.831], [0.0, 3.553, -2.831], [1.538, 6.217, -2.831], [0.0, 1.776, -2.204], [1.538, 4.441, -2.204], [-4.615, 4.441, -2.204], [4.615, 4.441, -2.204], [-3.077, 1.776, -2.204], [-1.538, 4.441, -2.204], [0.0, 7.105, -2.204], [0.0, 1.776, -0.317], [1.538, 4.441, -0.317], [-4.615, 4.441, -0.317], [4.615, 4.441, -0.317], [-3.077, 1.776, -0.317], [-1.538, 4.441, -0.317], [0.0, 7.105, -0.317], [-4.615, 2.664, 0.307], [-3.077, 5.329, 0.307], [-1.538, 2.664, 0.307], [0.0, 5.329, 0.307], [0.0, 0.0, 0.307], [1.538, 2.664, 0.307], [3.077, 5.329, 0.307], [-4.615, 2.664, 2.2], [-3.077, 5.329, 2.2], [-1.538, 2.664, 2.2], [0.0, 5.329, 2.2], [0.0, 0.0, 2.2], [1.538, 2.664, 2.2], [3.077, 5.329, 2.2], [0.0, 1.776, 2.831], [1.538, 4.441, 2.831], [-4.615, 4.441, 2.831], [4.615, 4.441, 2.831], [-3.077, 1.776, 2.831], [-1.538, 4.441, 2.831], [0.0, 7.105, 2.831], [-0.0, 1.773, 4.722], [1.537, 4.438, 4.722], [-4.614, 4.438, 4.72], [4.615, 4.439, 4.72], [-3.077, 1.774, 4.721], [-1.539, 4.439, 4.72], [0.002, 7.103, 4.718], [-6.152, 3.548, 5.346], [3.076, 3.55, 5.344], [-3.076, 3.55, 5.349], [-1.536, 6.216, 5.345], [-1.539, 0.886, 5.35], [-0.003, 3.549, 5.351], [1.538, 6.215, 5.351], [-1.536, 6.214, 7.231], [-6.15, 3.547, 7.233], [3.077, 3.551, 7.232], [-3.077, 3.552, 7.24], [-0.008, 3.544, 7.242], [-1.543, 0.886, 7.242], [1.542, 6.214, 7.242], [1.536, 2.654, 7.845], [-3.073, 5.332, 7.847], [0.003, -0.002, 7.855], [0.0, 5.325, 7.859], [3.076, 5.323, 7.864], [-4.613, 2.663, 7.873], [-1.548, 2.658, 7.879], [1.541, 2.663, 9.731], [-0.004, -0.006, 9.739], [-3.077, 5.348, 9.743], [0.017, 5.303, 9.751], [3.074, 5.291, 9.77], [-4.574, 2.67, 9.776], [-1.585, 2.66, 9.793], [3.065, 3.533, 10.38], [-0.016, 3.524, 10.376], [-1.524, 6.212, 10.404], [-1.549, 0.863, 10.423], [1.556, 6.203, 10.416], [-3.075, 3.601, 10.432], [-6.15, 3.549, 10.436], [0.079, 7.055, 11.874], [-4.637, 4.551, 11.955], [-0.029, 1.732, 11.952], [5.076, 4.557, 12.018], [1.058, 4.185, 12.032], [-1.663, 4.508, 12.149], [2.968, 6.301, 12.351], [0.599, 5.499, 14.074], [2.113, 3.67, 14.143], [-4.828, 2.425, 14.11], [-0.198, 3.275, 14.121], [-2.517, 2.83, 14.162], [-1.029, 7.253, 14.145], [4.384, 4.121, 14.249], [-1.055, 0.996, 14.18], [-3.991, 4.572, 14.401], [1.302, 1.481, 15.53], [2.834, 5.945, 15.62], [-1.702, 5.045, 15.629], [0.295, 6.824, 16.182], [3.336, 3.308, 16.294], [-1.217, 2.378, 16.209], [0.819, 4.148, 16.769], [-3.815, 3.278, 16.798], [5.414, 5.05, 16.776], [-0.731, 5.942, 18.261], [2.338, 2.389, 18.327], [-2.272, 1.502, 18.286], [-6.12, 2.833, 18.276], [3.107, 4.614, 18.341], [-1.499, 3.721, 18.262], [1.573, 6.388, 18.277], [-3.043, 5.501, 18.301], [0.036, 1.941, 18.3], [0.802, 4.165, 19.826], [-3.811, 3.276, 19.827], [5.422, 5.054, 19.825], [1.313, 1.493, 20.377], [2.85, 5.955, 20.374], [-1.751, 5.05, 20.318], [0.294, 6.84, 20.898], [3.356, 3.274, 20.904], [-1.237, 2.379, 20.9]]}, "structure_relaxed_in_r2scan": {"lattice_angstrom": [[6.153, 5.329, 0.0], [-7.692, 2.664, 0.0], [-1.777, -0.308, 37.33]], "species": ["Cu", "Cu", "Cu", "Cu", "Cu", "Cu", "Cu", "Cu", "Cu", "Mg", "Mg", "Mg", "Si", "Cu", "Cu", "Cu", "Mg", "Mg", "Si", "Si", "Si", "Si", "Si", "Si", "Si", "C", "C", "C", "C", "C", "C", "C", "Si", "Si", "Si", "Si", "Si", "Si", "Si", "C", "C", "C", "C", "C", "C", "C", "Si", "Si", "Si", "Si", "Si", "Si", "Si", "C", "C", "C", "C", "C", "C", "C", "Si", "Si", "Si", "Si", "Si", "Si", "Si", "C", "C", "C", "C", "C", "C", "C", "Si", "Si", "Si", "Si", "Si", "Si", "Si", "C", "C", "C", "C", "C", "C", "C", "Si", "Si", "Si", "Si", "Si", "Si", "Si", "C", "C", "C", "C", "C", "C", "C", "Si", "Si", "Si", "Si", "Si", "Si", "Si", "C", "C", "C", "C", "C", "C", "C", "Si", "Si", "Si", "Si", "Si", "Si", "Si", "C", "C", "C", "C", "C", "C", "C", "Si", "Si", "Si", "Si", "Si", "Si", "Si", "C", "C", "C", "C", "C", "C", "C", "Mg", "Mg", "Mg", "Cu", "Cu", "Mg", "Mg", "Cu", "Cu", "Cu", "Cu", "Cu", "Cu", "Cu", "Cu", "Cu", "Mg", "Mg", "Mg", "Cu", "Cu", "Cu", "Mg", "Mg", "Mg", "Cu", "Cu", "Cu", "Cu", "Cu", "Cu", "Cu", "Cu", "Cu", "Mg", "Mg", "Mg", "Cu", "Cu", "Cu", "Mg", "Mg", "Mg"], "cartesian_positions_angstrom": [[-1.006, 4.424, -14.895], [1.305, 4.904, -14.891], [-0.266, 6.664, -14.882], [-5.648, 3.547, -14.829], [-3.303, 3.998, -14.825], [2.827, 3.126, -14.816], [-0.252, 0.422, -14.847], [3.584, 5.348, -14.842], [-1.762, 2.236, -14.828], [-4.043, 1.821, -13.287], [0.531, 2.598, -13.292], [-2.619, 6.231, -13.279], [-4.611, 4.427, -12.768], [-2.065, 3.664, -12.661], [-6.538, 2.622, -12.663], [2.476, 4.348, -12.654], [0.003, 5.323, -12.588], [-1.52, 0.882, -12.435], [-0.027, 7.141, -10.431], [-1.555, 4.405, -10.431], [1.575, 4.446, -10.43], [0.043, 1.778, -10.407], [4.593, 4.408, -10.416], [-3.091, 1.818, -10.407], [-4.616, 4.44, -10.356], [-1.537, 0.89, -9.804], [-1.546, 6.202, -9.782], [1.53, 6.235, -9.786], [0.016, 3.555, -9.777], [-3.089, 3.561, -9.721], [-6.142, 3.561, -9.722], [3.077, 3.539, -9.727], [1.536, 6.226, -7.886], [-1.542, 6.212, -7.885], [-1.537, 0.89, -7.888], [0.008, 3.554, -7.883], [-6.15, 3.557, -7.846], [-3.08, 3.555, -7.846], [3.078, 3.549, -7.85], [0.001, 5.331, -7.258], [-1.541, 7.99, -7.253], [-1.534, 2.664, -7.253], [3.076, 5.334, -7.257], [-3.073, 5.331, -7.232], [-4.616, 2.662, -7.231], [1.536, 2.668, -7.231], [-4.616, 2.662, -5.344], [-3.074, 5.33, -5.345], [-1.535, 2.663, -5.354], [0.0, 5.33, -5.358], [-0.003, -0.001, -5.354], [1.537, 2.667, -5.345], [3.077, 5.333, -5.356], [-6.155, 3.552, -4.718], [3.078, 3.556, -4.719], [-3.075, 3.551, -4.719], [-1.536, 6.218, -4.72], [-1.538, 0.889, -4.721], [-0.001, 3.555, -4.72], [1.538, 6.215, -4.72], [-6.153, 3.553, -2.831], [3.077, 3.553, -2.831], [-3.077, 3.553, -2.831], [-1.538, 6.217, -2.831], [-1.538, 0.888, -2.831], [0.0, 3.553, -2.831], [1.538, 6.217, -2.831], [0.0, 1.776, -2.204], [1.538, 4.441, -2.204], [-4.615, 4.441, -2.204], [4.615, 4.441, -2.204], [-3.077, 1.776, -2.204], [-1.538, 4.441, -2.204], [0.0, 7.105, -2.204], [0.0, 1.776, -0.317], [1.538, 4.441, -0.317], [-4.615, 4.441, -0.317], [4.615, 4.441, -0.317], [-3.077, 1.776, -0.317], [-1.538, 4.441, -0.317], [0.0, 7.105, -0.317], [-4.615, 2.664, 0.307], [-3.077, 5.329, 0.307], [-1.538, 2.664, 0.307], [0.0, 5.329, 0.307], [0.0, 0.0, 0.307], [1.538, 2.664, 0.307], [3.077, 5.329, 0.307], [-4.615, 2.664, 2.2], [-3.077, 5.329, 2.2], [-1.538, 2.664, 2.2], [0.0, 5.329, 2.2], [0.0, 0.0, 2.2], [1.538, 2.664, 2.2], [3.077, 5.329, 2.2], [0.0, 1.776, 2.831], [1.538, 4.441, 2.831], [-4.615, 4.441, 2.831], [4.615, 4.441, 2.831], [-3.077, 1.776, 2.831], [-1.538, 4.441, 2.831], [0.0, 7.105, 2.831], [0.001, 1.776, 4.719], [1.537, 4.441, 4.719], [-4.614, 4.441, 4.717], [4.615, 4.442, 4.717], [-3.076, 1.776, 4.719], [-1.539, 4.441, 4.717], [0.003, 7.105, 4.716], [-6.15, 3.55, 5.34], [3.076, 3.554, 5.339], [-3.076, 3.552, 5.343], [-1.536, 6.219, 5.337], [-1.538, 0.889, 5.345], [-0.003, 3.553, 5.345], [1.54, 6.218, 5.346], [-1.534, 6.22, 7.221], [-6.148, 3.551, 7.226], [3.079, 3.556, 7.225], [-3.073, 3.556, 7.233], [-0.006, 3.549, 7.234], [-1.542, 0.89, 7.235], [1.543, 6.219, 7.237], [1.537, 2.658, 7.833], [-3.068, 5.338, 7.834], [0.006, 0.003, 7.846], [-0.001, 5.331, 7.853], [3.077, 5.328, 7.856], [-4.611, 2.668, 7.863], [-1.543, 2.663, 7.87], [1.542, 2.669, 9.715], [-0.008, -0.003, 9.728], [-3.075, 5.35, 9.723], [0.017, 5.311, 9.742], [3.077, 5.294, 9.756], [-4.573, 2.679, 9.762], [-1.58, 2.667, 9.777], [3.067, 3.533, 10.354], [-0.005, 3.536, 10.373], [-1.532, 6.22, 10.403], [-1.547, 0.866, 10.414], [1.557, 6.212, 10.405], [-3.073, 3.607, 10.417], [-6.15, 3.556, 10.426], [0.094, 7.058, 11.867], [-4.626, 4.559, 11.928], [-0.028, 1.737, 11.927], [5.143, 4.559, 12.067], [1.008, 4.177, 12.071], [-1.678, 4.484, 12.111], [2.998, 6.322, 12.299], [0.587, 5.502, 14.086], [2.098, 3.679, 14.167], [-4.826, 2.421, 14.139], [-0.203, 3.278, 14.122], [-2.531, 2.84, 14.165], [-1.03, 7.273, 14.16], [4.386, 4.133, 14.287], [-1.063, 1.0, 14.156], [-4.012, 4.578, 14.4], [1.292, 1.486, 15.584], [2.832, 5.949, 15.633], [-1.711, 5.038, 15.648], [0.286, 6.824, 16.206], [3.324, 3.312, 16.313], [-1.226, 2.38, 16.221], [0.812, 4.153, 16.805], [-3.818, 3.274, 16.831], [5.41, 5.047, 16.805], [-0.731, 5.928, 18.3], [2.344, 2.373, 18.35], [-2.27, 1.496, 18.333], [-6.121, 2.822, 18.307], [3.115, 4.6, 18.385], [-1.5, 3.704, 18.297], [1.574, 6.37, 18.307], [-3.04, 5.492, 18.33], [0.04, 1.929, 18.32], [0.804, 4.145, 19.875], [-3.82, 3.263, 19.874], [5.419, 5.044, 19.863], [1.314, 1.469, 20.426], [2.848, 5.931, 20.412], [-1.753, 5.027, 20.365], [0.28, 6.831, 20.967], [3.352, 3.242, 20.982], [-1.226, 2.355, 20.973]]}}], "notes_on_the_results": {"notes": ["the search could add or remove atoms at the chemical potentials given, as if from a reservoir, and the interface energy includes what that gained; had the two crystals been their only source, with pure elements left over, the same cells would give 1.68 J/m², or less if those elements reacted in turn"]}, "run_times": ["structure search with the learned potential PET-MAD, 2 runs (187 to 243 atoms): 816 to 1,074 s each on 16 vCPUs (AMD EPYC).", "r²SCAN relaxation in our DFT code (187 atoms): 139 s on 16 vCPUs (AMD EPYC).", "r²SCAN single point in our DFT code (187 atoms): 926 s on 16 vCPUs (AMD EPYC)."]}